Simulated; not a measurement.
{"subject": "A step of wet etching: the Si–O bond of Si(OH)₂F–OH, attacked in water by F⁻ with NH₄⁺, with 3 further water molecules", "context": "The molecule can be a dissolved product of etching. The etchant is met in ammonium fluoride. Clusters and etchants are crossed systematically, so this needn't be a workable etch, and one step's rate isn't a film's etch rate.", "cluster_smiles": "O[Si:1](O)(F)[OH:2]", "etchant_smiles": "[F-:3].[NH4+]", "numbered_atoms": "1 is the centre, 2 leaves it, and 3 or an atom like it attacks. Protons on N, O, S and halogens are free to move, so the names are of the starting forms.", "total_charge": 0, "method": {"search": "A learned potential (OrbMol-v2), with a correction for the solvent that we fitted to DFT, searched at random for the complexes, intermediates and saddles, with protons passing directly or by way of the other molecules. It kept only paths on which the named etchant breaks the named bond, though a water may bind the centre too, and which leave the cluster's other bonds whole. So an attack by another of the molecules, on another bond or on a capping group may be faster. Most of that search ran on a quicker network that we taught to copy the potential, which then refined the lowest. All structures are closed shells, so no path by way of radicals, or of the solid's own electrons and holes, was searched.", "structures_and_vibrations": "B3LYP-D4 in PySCF, in a C-PCM continuum of water with SMD's radii (but at least 2 Å for metals), then converged the lowest candidates, followed each saddle downhill to both its ends by relaxations in short steps, and gave the vibrations, by differences of its forces. Its basis is def2-SVP on H to F, and def2-TZVP on heavier atoms without the main groups' f functions, with diffuse functions on N, chalcogens and halogens. Every structure, vibration and energy here is from DFT or beyond. ", "energies": "Final energies are single points by PySCF, in the def2-TZVPD basis with density fitting, in SMD's continuum of water at 25 °C, with SMD18's radii for Br and I and at least 2 Å for each metal. Elements past Kr have def2's scalar-relativistic core potentials, and there is no other relativity, no spin–orbit coupling and no counterpoise correction. The second continuum is C-PCM, with 1.2 times the van der Waals radii (1.32 Å for H, and at least 2.4 Å for metals) and no surface tensions. The values in a vacuum are on the same structures. There most ions with two or more negative charges don't bind their last electrons, which only the basis holds in. CCSD(T) is a composite estimate of its basis limit in a vacuum, with ωB97M-V's solvation energy added: Hartree–Fock in quadruple zeta, MP2's correlation extrapolated from triple and quadruple zeta (both by PySCF), and Psi4's DLPNO-CCSD(T) less its local MP2 in triple zeta, with its normal cut-offs, but for a tight one on pairs and looser ones on triples. The bases are jun-cc-pV(n+d)Z for H, B to F and Al to Cl, cc-pwCVnZ for the d block, and aug-cc-pwCVnZ less its highest diffuse shell for the heavier p block, with core potentials from Cu on. The d block's outer cores and the heavier p block's d shells are correlated, and other cores are frozen. On 14 small reactions of ours, the local approximation was 0.014 eV (0.6% of their mean size) from canonical CCSD(T) on average, and at most 0.04 eV (3%), and bound every complex a little too weakly.", "charges_and_bond_orders": "Charges, Wiberg's bond orders (both in intrinsic atomic orbitals) and frontier levels are ωB97M-V's in SMD. Atoms are numbered by their lines in that point's own structure, and angles are in degrees.", "free_energies": "A free energy adds to each method's energy the zero-point and thermal terms of a rigid rotor and harmonic oscillator, with Grimme's free-rotor entropy for soft modes, at 1 mol/L. Each state is the lowest arrangement that was found for it, with no symmetry number or entropy of conformers, so values are for one bond. Changes of conformer and of hydrogen bonds, the moves of protons away from an intermediate's centre or within the reactants' and products' complexes, and a metal's uptake of water are all taken to be fast.", "barriers_and_rates": "The barrier is the largest rise in free energy along the path, from the separate reactants, their complex, or any intermediate that is reached before that rise's top. B3LYP-D4, with estimated thermal terms, judges which minima off the path are so reached. But where such a minimum seemed deep enough to raise the barrier, and its way in lay within about 30 kJ/mol of that top, ωB97M-V at 25 °C settles it for all methods. Every method's barrier is along the path that is lowest by ωB97M-V, which needn't be its own lowest. Rates are Eyring's, with no tunnelling or recrossing. The continuum is that of pure water at 25 °C at every temperature, which is a rough stand-in for a hot or concentrated bath, and its own entropy is counted in the energy. Bringing molecules together costs a gas's entropy here, so a barrier from the separate reactants probably grows too fast with temperature, by roughly 15 kJ/mol in 100 K, and these rates give no reliable activation energy."}, "known_errors": "These calculations missed their check against measurements, in every method. On 31 measured rates of molecules in water, ωB97M-V's barriers are 13 kJ/mol (17%) off on average, which is over a hundredfold in rate. It orders 49 of 53 clearly different pairs of molecules' rates rightly, but its differences are about as far off as the measured ones are large. Against 19 etch rates of Si, Ge and their compounds, each taken as one site's barrier, it's 27 kJ/mol (30%) off, and orders only 16 of 21 clear pairs rightly, so it doesn't predict selectivities. Its 22 activation energies are 30 kJ/mol (51%) too low on average. No molecule tested an oxidation, fluoride's attack on Si, or any bond of Si or Ge but Si–O, and nothing tested HfO₂, ZrO₂, a low-k film or any III–V compound but AlN. For Si–O bonds, ωB97M-V's barriers are 13 kJ/mol (19%) too high on average for four methylsiloxanes with H₃O⁺ and OH⁻, but 30 (30%) too low against six etch rates of silica. In our own tests, three new searches in place of the one, with an earlier and less thorough way of following them up, moved 102 barriers by 4 kJ/mol (6%) on average, 13 of them by over 10, and by at most 26. Converging and vibrating the structures again in a triple-zeta basis on every atom moved 21 smaller cases' barriers by 1.2 kJ/mol (1.4%) on average, and by at most 4. The forces leave out the grid's response. Adding it, on a finer grid, moved 34 structures' free energies by 0.3 kJ/mol on average (0.4% of a typical barrier), and by at most 3.", "separate_reactants": {"about": "The zero of every level is the cluster alone at 1 mol/L, and the etchant together with its waters at 1 mol/L, each in the continuum. That leaves out the coming together of F⁻ and NH₄⁺ from a dilute bath, whose free energy is −6 kJ/mol by ωB97M-V at 1 mol/L, from three waters round each. The etchant's waters are arranged as in a further search, for forms with fewer hydrogen bonds, whose softer vibrations lower the free energy. ", "cluster": {"centre": "Si2", "centre's_charge": 2.03, "centre's_neighbours": [{"atoms": "Si2–O4", "group": "OH, which leaves", "length_ang": 1.617, "bond_order": 0.77, "charge": -0.91, "hydrogen_bonds_accepted": 0}, {"atoms": "Si2–O1", "group": "OH", "length_ang": 1.621, "bond_order": 0.77, "charge": -0.91, "hydrogen_bonds_accepted": 0, "angle_from_the_leaving_atom": 104}, {"atoms": "Si2–O3", "group": "OH", "length_ang": 1.624, "bond_order": 0.77, "charge": -0.92, "hydrogen_bonds_accepted": 0, "angle_from_the_leaving_atom": 110}, {"atoms": "Si2–F5", "group": "F", "length_ang": 1.612, "bond_order": 0.62, "charge": -0.59, "hydrogen_bonds_accepted": 0, "angle_from_the_leaving_atom": 111}], "highest_filled_eV": -11.903, "lowest_empty_eV": 0.567}, "etchant_with_its_waters": {"molecules": "F⁻ + NH₄⁺ + 3 H₂O", "highest_filled_eV": -11.274, "imaginary_modes_counted_as_real_per_cm": ["50i", "33i", "23i", "15i"]}}, "mechanism": "associative: the centre takes a new group, and the bond breaks afterwards", "lowest_path_found": [{"point": "the reactants' complex", "molecules": "SiH₃O₃F + F⁻ + NH₄⁺ + 3 H₂O", "free_energy_at_25_C_kJ_per_mol": {"ωB97M-V": 15.8, "PBE0-D3(BJ)": 5.2, "r²SCAN-D4": 5.0, "LC-ωPBE-D3(BJ)": 18.4, "CCSD(T)": 20.2, "ωB97M-V in C-PCM": 4.0}, "energy_without_thermal_terms_by_ωB97M-V_kJ_per_mol": -65.4, "centre": "Si2", "centre's_charge": 1.99, "centre's_neighbours": [{"atoms": "Si2–O5", "group": "OH, which leaves", "length_ang": 1.626, "bond_order": 0.77, "charge": -0.95, "hydrogen_bonds_accepted": 0}, {"atoms": "Si2–O1", "group": "OH", "length_ang": 1.619, "bond_order": 0.79, "charge": -0.96, "hydrogen_bonds_accepted": 0, "angle_from_the_leaving_atom": 114}, {"atoms": "Si2–O3", "group": "OH", "length_ang": 1.626, "bond_order": 0.77, "charge": -0.95, "hydrogen_bonds_accepted": 0, "angle_from_the_leaving_atom": 113}, {"atoms": "Si2–F4", "group": "F", "length_ang": 1.611, "bond_order": 0.61, "charge": -0.6, "hydrogen_bonds_accepted": 0, "angle_from_the_leaving_atom": 103}], "imaginary_modes_counted_as_real_per_cm": ["6i"]}, {"point": "saddle 1", "what": "Between the two ends of its descents, Si2–F6 forms.", "unstable_mode_per_cm": "124i", "that_mode_mostly_changes": ["Si2–F6"], "free_energy_at_25_C_kJ_per_mol": {"ωB97M-V": 34.1, "PBE0-D3(BJ)": 34.7, "r²SCAN-D4": 29.5, "LC-ωPBE-D3(BJ)": 41.8, "CCSD(T)": 39.9, "ωB97M-V in C-PCM": 26.4}, "energy_without_thermal_terms_by_ωB97M-V_kJ_per_mol": -47.2, "centre": "Si2", "centre's_charge": 1.97, "centre's_neighbours": [{"atoms": "Si2–O5", "group": "OH, which leaves", "length_ang": 1.626, "bond_order": 0.78, "charge": -0.93, "hydrogen_bonds_accepted": 0}, {"atoms": "Si2–O1", "group": "OH", "length_ang": 1.645, "bond_order": 0.73, "charge": -0.92, "hydrogen_bonds_accepted": 0, "angle_from_the_leaving_atom": 118}, {"atoms": "Si2–O3", "group": "OH", "length_ang": 1.644, "bond_order": 0.74, "charge": -0.92, "hydrogen_bonds_accepted": 0, "angle_from_the_leaving_atom": 118}, {"atoms": "Si2–F4", "group": "F", "length_ang": 1.634, "bond_order": 0.56, "charge": -0.62, "hydrogen_bonds_accepted": 0, "angle_from_the_leaving_atom": 99}, {"atoms": "Si2–F6", "group": "F", "length_ang": 2.333, "bond_order": 0.17, "charge": -0.68, "hydrogen_bonds_accepted": 2, "angle_from_the_leaving_atom": 86}]}, {"point": "intermediate 1", "what": "an adduct", "molecules": "SiH₃O₃F₂⁻ + NH₄⁺ + 3 H₂O", "free_energy_at_25_C_kJ_per_mol": {"ωB97M-V": 8.6, "PBE0-D3(BJ)": 10.9, "r²SCAN-D4": 5.9, "LC-ωPBE-D3(BJ)": 16.1, "CCSD(T)": 11.6, "ωB97M-V in C-PCM": 0.2}, "energy_without_thermal_terms_by_ωB97M-V_kJ_per_mol": -80.1, "centre": "Si2", "centre's_charge": 1.95, "centre's_neighbours": [{"atoms": "Si2–O5", "group": "OH, which leaves", "length_ang": 1.682, "bond_order": 0.67, "charge": -0.89, "hydrogen_bonds_accepted": 1}, {"atoms": "Si2–O1", "group": "OH", "length_ang": 1.684, "bond_order": 0.67, "charge": -0.9, "hydrogen_bonds_accepted": 1, "angle_from_the_leaving_atom": 119}, {"atoms": "Si2–O3", "group": "OH", "length_ang": 1.67, "bond_order": 0.71, "charge": -0.92, "hydrogen_bonds_accepted": 0, "angle_from_the_leaving_atom": 120}, {"atoms": "Si2–F4", "group": "F", "length_ang": 1.727, "bond_order": 0.49, "charge": -0.66, "hydrogen_bonds_accepted": 0, "angle_from_the_leaving_atom": 91}, {"atoms": "Si2–F6", "group": "F", "length_ang": 1.719, "bond_order": 0.46, "charge": -0.62, "hydrogen_bonds_accepted": 1, "angle_from_the_leaving_atom": 89}]}, {"point": "saddle 2", "what": "Between the two ends of its descents, H13 moves from O9 to O5 and H21 moves from N7 to O9.", "unstable_mode_per_cm": "699i", "that_mode_mostly_changes": ["O9–H13", "O5–H13", "N7–H21"], "free_energy_at_25_C_kJ_per_mol": {"ωB97M-V": 51.1, "PBE0-D3(BJ)": 44.7, "r²SCAN-D4": 36.3, "LC-ωPBE-D3(BJ)": 53.4, "CCSD(T)": 58.0, "ωB97M-V in C-PCM": 43.5}, "energy_without_thermal_terms_by_ωB97M-V_kJ_per_mol": -13.9, "note": "By ωB97M-V, with the thermal terms, it lies under a neighbouring minimum, and so is no barrier from that side.", "centre": "Si2", "centre's_charge": 1.97, "centre's_neighbours": [{"atoms": "Si2–O5", "group": "OH₂, which leaves", "length_ang": 1.716, "bond_order": 0.58, "charge": -0.78, "hydrogen_bonds_accepted": 0}, {"atoms": "Si2–O1", "group": "OH", "length_ang": 1.671, "bond_order": 0.71, "charge": -0.93, "hydrogen_bonds_accepted": 0, "angle_from_the_leaving_atom": 119}, {"atoms": "Si2–O3", "group": "OH", "length_ang": 1.67, "bond_order": 0.71, "charge": -0.93, "hydrogen_bonds_accepted": 0, "angle_from_the_leaving_atom": 119}, {"atoms": "Si2–F4", "group": "F", "length_ang": 1.689, "bond_order": 0.5, "charge": -0.66, "hydrogen_bonds_accepted": 0, "angle_from_the_leaving_atom": 88}, {"atoms": "Si2–F6", "group": "F", "length_ang": 1.724, "bond_order": 0.48, "charge": -0.66, "hydrogen_bonds_accepted": 0, "angle_from_the_leaving_atom": 88}], "other_changing_bonds": [{"atoms": "O5–H13", "length_ang": 1.16, "bond_order": 0.46}, {"atoms": "N7–H21", "length_ang": 1.442, "bond_order": 0.32}, {"atoms": "O9–H13", "length_ang": 1.256, "bond_order": 0.38}, {"atoms": "O9–H21", "length_ang": 1.105, "bond_order": 0.54}], "other_imaginary_modes_counted_as_real_per_cm": ["5i"]}, {"point": "intermediate 2", "what": "an adduct", "molecules": "SiH₄O₃F₂ + NH₃ + 3 H₂O", "free_energy_at_25_C_kJ_per_mol": {"ωB97M-V": 52.3, "PBE0-D3(BJ)": 53.0, "r²SCAN-D4": 47.9, "LC-ωPBE-D3(BJ)": 60.6, "CCSD(T)": 54.4, "ωB97M-V in C-PCM": 41.1}, "energy_without_thermal_terms_by_ωB97M-V_kJ_per_mol": -22.8, "centre": "Si2", "centre's_charge": 1.97, "centre's_neighbours": [{"atoms": "Si2–O5", "group": "OH₂, which leaves", "length_ang": 1.883, "bond_order": 0.4, "charge": -0.72, "hydrogen_bonds_accepted": 0}, {"atoms": "Si2–O1", "group": "OH", "length_ang": 1.661, "bond_order": 0.72, "charge": -0.93, "hydrogen_bonds_accepted": 0, "angle_from_the_leaving_atom": 85}, {"atoms": "Si2–O3", "group": "OH", "length_ang": 1.644, "bond_order": 0.74, "charge": -0.93, "hydrogen_bonds_accepted": 1, "angle_from_the_leaving_atom": 90}, {"atoms": "Si2–F4", "group": "F", "length_ang": 1.638, "bond_order": 0.58, "charge": -0.61, "hydrogen_bonds_accepted": 0, "angle_from_the_leaving_atom": 85}, {"atoms": "Si2–F6", "group": "F", "length_ang": 1.693, "bond_order": 0.53, "charge": -0.64, "hydrogen_bonds_accepted": 0, "angle_from_the_leaving_atom": 174}], "imaginary_modes_counted_as_real_per_cm": ["110i"]}, {"point": "saddle 3", "what": "Between the two ends of its descents, Si2–O5 breaks and H12 moves from O3 to N7.", "unstable_mode_per_cm": "168i", "that_mode_mostly_changes": ["Si2–O5"], "free_energy_at_25_C_kJ_per_mol": {"ωB97M-V": 58.7, "PBE0-D3(BJ)": 58.9, "r²SCAN-D4": 51.6, "LC-ωPBE-D3(BJ)": 69.5, "CCSD(T)": 62.3, "ωB97M-V in C-PCM": 46.3}, "energy_without_thermal_terms_by_ωB97M-V_kJ_per_mol": -16.2, "centre": "Si2", "centre's_charge": 1.99, "centre's_neighbours": [{"atoms": "Si2–O5", "group": "OH₂, which leaves", "length_ang": 2.227, "bond_order": 0.24, "charge": -0.75, "hydrogen_bonds_accepted": 0}, {"atoms": "Si2–O1", "group": "OH", "length_ang": 1.638, "bond_order": 0.76, "charge": -0.91, "hydrogen_bonds_accepted": 0, "angle_from_the_leaving_atom": 83}, {"atoms": "Si2–O3", "group": "OH", "length_ang": 1.625, "bond_order": 0.77, "charge": -0.92, "hydrogen_bonds_accepted": 2, "angle_from_the_leaving_atom": 85}, {"atoms": "Si2–F4", "group": "F", "length_ang": 1.617, "bond_order": 0.61, "charge": -0.59, "hydrogen_bonds_accepted": 0, "angle_from_the_leaving_atom": 80}, {"atoms": "Si2–F6", "group": "F", "length_ang": 1.647, "bond_order": 0.57, "charge": -0.62, "hydrogen_bonds_accepted": 0, "angle_from_the_leaving_atom": 175}], "other_changing_bonds": [{"atoms": "O3–H12", "length_ang": 1.078, "bond_order": 0.57}, {"atoms": "N7–H12", "length_ang": 1.491, "bond_order": 0.28}]}, {"point": "the products' complex", "molecules": "SiHO₂F₂⁻ + NH₄⁺ + 4 H₂O", "free_energy_at_25_C_kJ_per_mol": {"ωB97M-V": 26.5, "PBE0-D3(BJ)": 18.0, "r²SCAN-D4": 15.2, "LC-ωPBE-D3(BJ)": 31.8, "CCSD(T)": 26.0, "ωB97M-V in C-PCM": 15.2}, "energy_without_thermal_terms_by_ωB97M-V_kJ_per_mol": -50.6, "centre": "Si2", "centre's_charge": 2.0, "centre's_neighbours": [{"atoms": "Si2–O5", "group": "OH₂, which leaves", "length_ang": 3.637, "bond_order": 0, "charge": -0.8, "hydrogen_bonds_accepted": 1}, {"atoms": "Si2–O1", "group": "OH", "length_ang": 1.62, "bond_order": 0.79, "charge": -0.95, "hydrogen_bonds_accepted": 0}, {"atoms": "Si2–O3", "group": "O", "length_ang": 1.574, "bond_order": 0.95, "charge": -1.05, "hydrogen_bonds_accepted": 3}, {"atoms": "Si2–F4", "group": "F", "length_ang": 1.622, "bond_order": 0.6, "charge": -0.6, "hydrogen_bonds_accepted": 0}, {"atoms": "Si2–F6", "group": "F", "length_ang": 1.619, "bond_order": 0.6, "charge": -0.6, "hydrogen_bonds_accepted": 0}]}], "barrier": {"at_25_C_kJ_per_mol": {"ωB97M-V": 58.7, "PBE0-D3(BJ)": 58.9, "r²SCAN-D4": 51.6, "LC-ωPBE-D3(BJ)": 69.5, "CCSD(T)": 62.3, "ωB97M-V in C-PCM": 46.3}, "range_over_the_methods_kJ_per_mol": 23.2, "that_range_as_percent_of_ωB97M-V's_barrier": 40, "by_ωB97M-V_it_runs": "from the separate reactants to saddle 3", "its_parts_by_ωB97M-V_kJ_per_mol": {"energy_in_a_vacuum": -138.9, "the_continuum": 122.7, "zero_point_energy": 11.6, "thermal_enthalpy": -6.6, "minus_T_times_entropy": 69.9}, "the_same_rise_by_the_structures'_B3LYP-D4_kJ_per_mol": 63.0}, "rates": [{"celsius": 25, "barrier_by_ωB97M-V_kJ_per_mol": 58.7, "log10_of_the_rate_per_second_with_1_mol_per_L_of_etchant_with_its_parts_together": {"ωB97M-V": 2.5, "PBE0-D3(BJ)": 2.5, "r²SCAN-D4": 3.7, "LC-ωPBE-D3(BJ)": 0.6, "CCSD(T)": 1.9, "ωB97M-V in C-PCM": 4.7}}, {"celsius": 80, "barrier_by_ωB97M-V_kJ_per_mol": 71.0, "log10_of_the_rate_per_second_with_1_mol_per_L_of_etchant_with_its_parts_together": {"ωB97M-V": 2.4, "PBE0-D3(BJ)": 2.3, "r²SCAN-D4": 3.4, "LC-ωPBE-D3(BJ)": 0.8, "CCSD(T)": 1.8, "ωB97M-V in C-PCM": 4.2}}], "another_path": {"mechanism": "associative: the centre takes a new group, and the bond breaks afterwards", "points": ["the reactants' complex", "saddle 1", "intermediate 1", {"point": "saddle 4", "what": "Between the two ends of its descents, Si2–O5 breaks and H14 moves from N7 to O5.", "unstable_mode_per_cm": "56i", "that_mode_mostly_changes": ["Si2–O5"], "free_energy_at_25_C_kJ_per_mol": {"ωB97M-V": 58.9, "PBE0-D3(BJ)": 61.5, "r²SCAN-D4": 55.6, "LC-ωPBE-D3(BJ)": 72.8, "CCSD(T)": 60.5, "ωB97M-V in C-PCM": 46.4}, "energy_without_thermal_terms_by_ωB97M-V_kJ_per_mol": -15.5, "centre": "Si2", "centre's_charge": 2.02, "centre's_neighbours": [{"atoms": "Si2–O5", "group": "OH₂, which leaves", "length_ang": 2.498, "bond_order": 0.15, "charge": -0.76, "hydrogen_bonds_accepted": 1}, {"atoms": "Si2–O1", "group": "OH", "length_ang": 1.627, "bond_order": 0.77, "charge": -0.91, "hydrogen_bonds_accepted": 0, "angle_from_the_leaving_atom": 78}, {"atoms": "Si2–O3", "group": "OH", "length_ang": 1.607, "bond_order": 0.81, "charge": -0.93, "hydrogen_bonds_accepted": 0, "angle_from_the_leaving_atom": 85}, {"atoms": "Si2–F4", "group": "F", "length_ang": 1.61, "bond_order": 0.62, "charge": -0.59, "hydrogen_bonds_accepted": 0, "angle_from_the_leaving_atom": 78}, {"atoms": "Si2–F6", "group": "F", "length_ang": 1.623, "bond_order": 0.59, "charge": -0.61, "hydrogen_bonds_accepted": 0, "angle_from_the_leaving_atom": 174}], "other_imaginary_modes_counted_as_real_per_cm": ["19i"]}, "the products' complex"], "barrier_at_25_C_kJ_per_mol": {"ωB97M-V": 58.9, "PBE0-D3(BJ)": 61.5, "r²SCAN-D4": 55.6, "LC-ωPBE-D3(BJ)": 72.8, "CCSD(T)": 60.5, "ωB97M-V in C-PCM": 46.4}}, "net_reaction": {"about": "That bond's reaction with the neutral reagent, between separate molecules in the continuum with no explicit water, each at 1 mol/L but for water, which is pure. Against eight measured equilibria, ωB97M-V's net reactions are 28 kJ/mol (109%) too favourable for the four in which HF replaces a borate's OH, and 6 (47%) off on average for the rest. Against the NBS tables (Wagman et al., J. Phys. Chem. Ref. Data 11, Suppl. 2, 1982), ωB97M-V in SMD hydrates a lone HF 14 kJ/mol (43%) too weakly, and a water 4 kJ/mol (16%) too strongly, which by itself makes the side with HF too high.", "smiles": "F + O[Si](O)(O)F >> O + O[Si](O)(F)F", "free_energy_at_25_C_kJ_per_mol": {"ωB97M-V": -28.8, "PBE0-D3(BJ)": -27.6, "r²SCAN-D4": -31.4, "LC-ωPBE-D3(BJ)": -27.3, "CCSD(T)": -30.2, "ωB97M-V in C-PCM": -26.2}, "energy_without_thermal_terms_by_ωB97M-V_kJ_per_mol": -37.9}, "starts_in_the_search": 9380, "doubts": ["Some of these results are doubtful; see the notes after them."], "series": ["Si–OH, with OH or F on the centre, in which what changes is the number of F groups on the centre", "Si(OH)₂F–OH with each etchant"], "structures_ang": {"the separate cluster": ["O -1.087 -1.129 0.441", "Si -0.142 0.113 -0.001", "O 1.451 -0.195 -0.054", "O -0.678 0.520 -1.471", "F -0.366 1.325 1.038", "H -0.945 -1.585 1.284", "H 1.980 -0.239 0.757", "H -0.212 1.190 -1.994"], "the reactants' complex": ["O 2.082 -0.801 1.211", "Si 1.445 -1.903 0.211", "O 1.503 -1.456 -1.352", "F 2.377 -3.210 0.346", "O -0.023 -2.442 0.656", "F 1.468 1.627 0.811", "N -0.882 1.271 1.958", "O 1.050 1.178 -1.677", "O -1.606 0.621 -2.069", "O -2.016 -0.691 0.246", "H 1.876 0.177 1.075", "H 1.393 -0.492 -1.568", "H -0.802 -1.842 0.504", "H 0.060 1.475 1.511", "H -1.442 2.128 2.012", "H -1.387 0.559 1.386", "H -0.742 0.908 2.907", "H 1.590 1.730 -2.261", "H 1.238 1.475 -0.737", "H -1.659 0.056 -2.854", "H -0.652 0.868 -1.994", "H -2.937 -0.983 0.323", "H -1.933 -0.253 -0.646"], "saddle 1": ["O 2.306 -1.227 1.926", "Si 1.687 -1.836 0.528", "O 2.486 -1.516 -0.873", "F 2.175 -3.384 0.719", "O 0.083 -2.088 0.452", "F 1.191 0.431 0.288", "N -0.747 1.309 1.820", "O 0.593 1.410 -2.051", "O -2.041 0.801 -2.260", "O -2.101 -0.467 0.128", "H 2.190 -0.267 1.991", "H 2.387 -0.601 -1.175", "H -0.594 -1.385 0.310", "H 0.124 1.050 1.274", "H -0.940 2.313 1.747", "H -1.517 0.761 1.386", "H -0.645 1.054 2.807", "H 0.800 2.357 -2.044", "H 0.835 1.079 -1.144", "H -2.142 0.210 -3.021", "H -1.080 1.054 -2.252", "H -2.894 -1.017 0.212", "H -2.154 -0.042 -0.770"], "intermediate 1": ["O 1.276 1.698 -1.376", "Si -0.362 1.655 -0.986", "O -1.529 1.736 -2.179", "F -0.393 3.366 -0.757", "O -0.803 1.390 0.615", "F -0.298 -0.049 -1.205", "N 2.516 -0.501 -0.130", "O -0.841 -2.834 1.764", "O -2.104 -1.942 -0.507", "O 0.685 -0.528 1.970", "H 1.672 2.580 -1.326", "H -1.841 2.636 -2.351", "H 0.103 0.151 1.557", "H 2.455 -1.339 -0.718", "H 2.196 0.331 -0.675", "H 3.486 -0.375 0.175", "H -0.933 2.204 1.123", "H -1.487 -2.931 2.480", "H -1.371 -2.557 0.975", "H -1.504 -1.213 -0.777", "H -2.955 -1.513 -0.332", "H 1.880 -0.605 0.705", "H 0.152 -1.358 1.955"], "saddle 2": ["O 0.639 -2.813 -0.179", "Si 1.496 -1.564 0.525", "O 3.098 -1.726 0.967", "F 1.969 -1.020 -1.002", "O 0.712 -0.055 0.758", "F 0.966 -2.015 2.102", "N -0.830 0.101 -2.932", "O -0.956 0.624 2.663", "O -0.033 1.483 -0.947", "O -2.048 2.328 0.815", "H 0.174 -3.373 0.458", "H 3.219 -2.032 1.877", "H 0.410 0.680 -0.087", "H -1.645 0.500 -3.405", "H 0.120 0.098 1.559", "H -1.094 -0.834 -2.609", "H -0.101 -0.023 -3.640", "H -1.447 1.268 2.091", "H -1.604 -0.057 2.899", "H 0.669 2.087 -1.235", "H -0.371 0.908 -1.829", "H -1.979 3.272 1.021", "H -1.364 2.163 0.128"], "intermediate 2": ["O 2.565 0.504 0.038", "Si 1.309 -0.042 -0.901", "O -0.258 0.370 -0.617", "F 1.559 -1.251 -1.978", "O 1.174 -1.420 0.375", "F 1.567 1.120 -2.105", "N -1.492 2.278 -2.025", "O 0.807 -0.662 2.857", "O -0.791 -3.127 -0.116", "O -1.222 0.850 1.883", "H 2.989 1.305 -0.305", "H -0.680 1.108 -1.188", "H 1.099 -1.132 1.340", "H -1.447 2.122 -3.035", "H 0.432 -2.075 0.211", "H -1.096 3.206 -1.855", "H -2.484 2.333 -1.781", "H 0.045 -0.059 2.655", "H 1.508 -0.087 3.200", "H -0.924 -3.775 0.595", "H -1.635 -2.651 -0.176", "H -2.089 0.426 1.972", "H -0.933 0.658 0.954"], "saddle 3": ["O -2.698 0.011 -1.151", "Si -1.074 -0.186 -1.247", "O -0.036 0.617 -0.289", "F -0.544 -1.600 -1.826", "O -1.408 -1.469 0.543", "F -0.890 0.658 -2.648", "N 1.076 2.776 -1.124", "O -0.802 0.558 2.364", "O 2.181 -0.773 0.637", "O 0.736 -3.088 0.823", "H -3.143 -0.466 -0.435", "H 0.416 1.521 -0.663", "H -1.363 -0.905 1.347", "H 1.590 3.245 -0.374", "H -0.672 -2.130 0.658", "H 0.396 3.449 -1.488", "H 1.745 2.592 -1.877", "H -0.458 0.807 1.477", "H -1.496 1.206 2.557", "H 1.423 -0.243 0.295", "H 2.826 -0.783 -0.086", "H 1.370 -2.327 0.799", "H 0.828 -3.470 1.708"], "the products' complex": ["O -2.306 -0.667 -1.048", "Si -1.103 0.288 -1.563", "O -0.017 0.713 -0.505", "F -0.433 -0.438 -2.849", "O -1.928 -1.728 1.350", "F -1.816 1.563 -2.261", "N 1.584 2.817 -0.445", "O -0.653 0.630 2.112", "O 1.875 -1.076 0.155", "O 0.321 -3.232 0.792", "H -2.205 -1.099 -0.145", "H 0.916 1.971 -0.498", "H -1.534 -0.931 1.777", "H 1.828 3.011 0.533", "H -1.156 -2.325 1.194", "H 1.138 3.649 -0.847", "H 2.445 2.618 -0.967", "H -0.425 0.739 1.149", "H -1.268 1.352 2.309", "H 1.197 -0.401 -0.121", "H 2.436 -1.203 -0.625", "H 0.177 -3.754 -0.011", "H 0.926 -2.496 0.515"], "saddle 4": ["O 0.504 -1.673 -1.893", "Si -0.407 -2.081 -0.608", "O 0.196 -2.164 0.879", "F -1.941 -1.597 -0.685", "O -0.187 0.388 -0.303", "F -0.635 -3.654 -0.938", "N -1.621 1.542 -2.291", "O 2.423 0.979 0.123", "O -0.949 0.975 2.317", "O 1.502 -0.319 2.321", "H 0.826 -0.760 -1.923", "H 0.659 -1.432 1.367", "H -0.581 0.651 0.561", "H -0.734 0.850 -1.022", "H -1.351 1.138 -3.191", "H -1.505 2.555 -2.379", "H -2.624 1.371 -2.185", "H 2.552 1.936 0.198", "H 1.476 0.863 -0.151", "H -1.651 0.389 2.638", "H -0.111 0.519 2.554", "H 2.139 -0.670 2.961", "H 2.020 0.195 1.650"]}, "notes_on_the_results": {"doubts": ["For intermediate 2: a further imaginary mode of 110i cm⁻¹ remained, though it was pushed along that mode and relaxed again."]}, "run_times": ["search by a learned potential (OrbMol-v2) plus a model of solvation, 3 runs (15 to 23 atoms): 243 to 1,443 s each on 16 vCPUs (AMD EPYC, Intel Xeon).", "convergence of saddles, with the descents to their ends, by B3LYP-D4 in C-PCM water, in PySCF, 4 runs (23 atoms): 326 to 559 s each on 8 vCPUs (AMD EPYC, Intel Xeon).", "relaxation of the lowest candidates by B3LYP-D4 in C-PCM water, in PySCF, 5 runs (23 atoms): 126 to 661 s each on 8 vCPUs (AMD EPYC, Intel Xeon).", "vibrations by B3LYP-D4 in C-PCM water, in PySCF, 8 runs (23 atoms): 312 to 614 s each on 16 vCPUs (AMD EPYC, Intel Xeon).", "def2-TZVPD single points in PySCF, in four functionals in SMD water, and in ωB97M-V also in C-PCM and a vacuum, 13 runs (2 to 23 atoms): 11 to 818 s each on 4 vCPUs (AMD EPYC, Intel Xeon).", "search by a learned potential (OrbMol-v2) plus a model of solvation, 4 runs (2 to 8 atoms): 10 to 142 s each on 4 vCPUs (AMD EPYC).", "relaxation of the lowest candidates by B3LYP-D4 in C-PCM water, in PySCF, 9 runs (2 to 15 atoms): 12 to 224 s each on 4 vCPUs (AMD EPYC, Intel Xeon).", "vibrations by B3LYP-D4 in C-PCM water, in PySCF, 5 runs (2 to 15 atoms): 7 to 250 s each on 4 vCPUs (AMD EPYC)."]}